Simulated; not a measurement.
{"material": "Ir(001) on IrO₂(101) (rutile structure)", "family": "metal films on metallic oxides", "design": {"metal": "Ir(001)", "substrate": "IrO2(101)"}, "interface": "Ir(001) on IrO₂(101) (rutile structure)", "metal_structure": "fcc", "model": "A clean film on a clean face, at 0 K. It is strained to a common cell with at least six of its atoms to a layer, and never to a smaller one or a multiple of that, even where the two lattices match, so it usually meets the face at many different sites. The work of adhesion is the work to part them, or twice the metal's surface energy if that is less. The contact angle follows from it by the Young–Dupré equation.", "method": "r²SCAN+rVV10 with PAW at 450 eV, in the DFT code. The learned potential PET-MAD searched for the face's reconstruction and the film's placing, and DFT relaxed the lowest that it found, with the ceramic's lower half held and the film's outer layers rigid. There is no dipole correction. Each material's crystal and surface energy, and an insulator's band edges, were calculated once beforehand, and aren't among this design's timed runs.", "check_against_measurements": {"summary": "No measurement of wetting was found for these crystals, so the values are unchecked. On insulating oxides and halides, the same method's changes were 0.73 J/m² off, against 0.84 for predicting none.", "properties": {}}, "known_limit": "There is no Hubbard U, and no spin unless the metal is a magnet, so the oxide's metal ions at the cut face may be poorly described.", "work_of_adhesion_J_per_m2": 3.45, "work_to_part_J_per_m2": 3.45, "work_to_part_before_sides_relax_J_per_m2": 4.31, "work_to_part_by_PET_MAD_J_per_m2": 2.84, "given_back_as_sides_relax_J_per_m2": {"film": 0.19, "ceramic": 0.67}, "contact_angle_degrees": 92, "metal_surface_energy_J_per_m2": 3.55, "ceramic_surface_energy_mean_of_both_faces_J_per_m2": 2.29, "first_layer_above_highest_ceramic_atom_angstrom": 1.61, "first_layer_to_nearest_ceramic_atom": {"Ir–O": {"least_angstrom": 1.95, "mean_angstrom": 2.21, "film_atoms": 10, "film_atoms_near_the_least": 8, "near_means_within_angstrom": 0.35}, "Ir–Ir": {"least_angstrom": 2.59, "mean_angstrom": 2.82, "film_atoms": 10, "film_atoms_near_the_least": 8, "near_means_within_angstrom": 0.35}}, "in_the_top_angstrom_of_a_cell_of_the_bare_face": "2 O and 2 Ir", "area_angstrom2": 73.5, "film_principal_strains": [0.0099, -0.0101], "angle_as_laid_between_film_shortest_in_plane_bond_and_face_shortest_repeat_degrees": 0.0, "k_mesh": [5, 2, 1], "crystals": ["IrO₂ is indexed in P42/mnm, with a = 4.473 Å, c = 3.159 Å, as DFT relaxed it. It started from the Crystallography Open Database's entry 2101854, which PET-MAD relaxed first."], "structure_relaxed_by_PET_MAD": {"cell_angstrom": [[-5.476, 0.0, 0.0], [0.0, -13.419, 0.0], [0.0, 0.0, 27.753]], "elements": ["O", "O", "O", "O", "O", "O", "Ir", "Ir", "Ir", "Ir", "Ir", "Ir", "O", "O", "O", "O", "O", "O", "O", "O", "O", "O", "O", "O", "Ir", "Ir", "Ir", "Ir", "Ir", "Ir", "O", "O", "O", "O", "O", "O", "O", "O", "O", "O", "O", "O", "Ir", "Ir", "Ir", "Ir", "Ir", "Ir", "O", "O", "O", "O", "O", "O", "O", "O", "O", "O", "O", "O", "Ir", "Ir", "Ir", "Ir", "Ir", "Ir", "O", "O", "O", "O", "O", "O", "Ir", "Ir", "Ir", "Ir", "Ir", "Ir", "Ir", "Ir", "Ir", "Ir", "Ir", "Ir", "Ir", "Ir", "Ir", "Ir", "Ir", "Ir", "Ir", "Ir", "Ir", "Ir", "Ir", "Ir", "Ir", "Ir", "Ir", "Ir", "Ir", "Ir", "Ir", "Ir", "Ir", "Ir", "Ir", "Ir", "Ir", "Ir", "Ir", "Ir"], "positions_angstrom": [[-4.79, -5.831, 5.5], [-4.79, -1.358, 5.5], [-4.79, -10.304, 5.5], [-2.052, -5.352, 5.5], [-2.052, -0.879, 5.5], [-2.052, -9.825, 5.5], [-3.577, -9.051, 6.265], [-3.577, -4.578, 6.265], [-3.577, -0.105, 6.265], [-0.839, -6.605, 6.265], [-0.839, -2.132, 6.265], [-0.839, -11.079, 6.265], [-2.476, -7.586, 7.021], [-2.476, -3.113, 7.021], [-2.476, -12.059, 7.021], [-5.214, -8.07, 7.021], [-5.214, -3.597, 7.021], [-5.214, -12.544, 7.021], [-1.123, -5.862, 8.056], [-1.123, -1.388, 8.056], [-1.123, -10.335, 8.056], [-3.861, -5.322, 8.056], [-3.861, -0.848, 8.056], [-3.861, -9.795, 8.056], [-5.468, -8.925, 8.81], [-5.468, -4.452, 8.81], [-5.468, -13.399, 8.81], [-2.73, -6.731, 8.81], [-2.73, -2.258, 8.81], [-2.73, -11.204, 8.81], [-4.339, -7.565, 9.618], [-4.339, -3.092, 9.618], [-4.339, -12.038, 9.618], [-1.601, -8.091, 9.618], [-1.601, -3.618, 9.618], [-1.601, -12.564, 9.618], [-2.918, -5.876, 10.622], [-2.914, -1.407, 10.623], [-2.92, -10.354, 10.63], [-0.184, -5.305, 10.623], [-0.176, -0.827, 10.624], [-0.18, -9.781, 10.627], [-1.804, -8.949, 11.42], [-1.816, -4.464, 11.408], [-1.801, 0.003, 11.412], [-4.542, -6.71, 11.409], [-4.541, -2.236, 11.408], [-4.55, -11.187, 11.418], [-0.714, -7.519, 12.149], [-0.734, -3.022, 12.136], [-0.727, -11.981, 12.164], [-3.454, -8.143, 12.168], [-3.464, -3.667, 12.158], [-3.474, -12.635, 12.144], [-4.699, -5.882, 13.246], [-4.707, -1.459, 13.252], [-4.71, -10.393, 13.271], [-1.975, -5.249, 13.245], [-1.967, -0.787, 13.252], [-1.954, -9.763, 13.28], [-3.587, -8.974, 14.065], [-3.614, -4.492, 14.073], [-3.652, -13.428, 14.014], [-0.857, -6.644, 14.008], [-0.916, -2.247, 14.015], [-0.869, -11.176, 14.089], [-2.524, -7.444, 14.673], [-2.619, -2.936, 14.688], [-2.576, -11.962, 14.879], [-5.289, -8.145, 14.688], [-5.334, -3.748, 14.865], [-5.355, -12.747, 14.688], [-5.645, -21.319, 16.601], [-5.858, -18.715, 16.266], [-5.618, -15.871, 16.477], [-5.616, -13.257, 16.57], [-5.806, -23.994, 16.51], [-8.387, -21.324, 16.541], [-8.571, -18.604, 16.49], [-8.358, -15.938, 16.587], [-8.355, -13.324, 16.466], [-8.564, -23.921, 16.31], [-7.048, -22.654, 18.423], [-7.029, -19.939, 18.365], [-7.024, -17.3, 18.404], [-6.992, -14.592, 18.41], [-7.044, -11.908, 18.41], [-4.278, -22.673, 18.386], [-4.302, -19.958, 18.421], [-4.301, -17.284, 18.419], [-4.256, -14.594, 18.408], [-4.29, -11.895, 18.404], [-5.67, -21.308, 20.335], [-5.67, -18.624, 20.335], [-5.67, -15.94, 20.335], [-5.67, -13.256, 20.335], [-5.67, -23.992, 20.335], [-8.408, -21.308, 20.335], [-8.408, -18.624, 20.335], [-8.408, -15.94, 20.335], [-8.408, -13.256, 20.335], [-8.408, -23.992, 20.335], [-7.039, -22.65, 22.253], [-7.039, -19.966, 22.253], [-7.039, -17.282, 22.253], [-7.039, -14.598, 22.253], [-7.039, -11.914, 22.253], [-4.301, -22.65, 22.253], [-4.301, -19.966, 22.253], [-4.301, -17.282, 22.253], [-4.301, -14.598, 22.253], [-4.301, -11.914, 22.253]]}, "structure_relaxed_by_DFT": {"cell_angstrom": [[-5.476, 0.0, 0.0], [0.0, -13.419, 0.0], [0.0, 0.0, 27.753]], "elements": ["O", "O", "O", "O", "O", "O", "Ir", "Ir", "Ir", "Ir", "Ir", "Ir", "O", "O", "O", "O", "O", "O", "O", "O", "O", "O", "O", "O", "Ir", "Ir", "Ir", "Ir", "Ir", "Ir", "O", "O", "O", "O", "O", "O", "O", "O", "O", "O", "O", "O", "Ir", "Ir", "Ir", "Ir", "Ir", "Ir", "O", "O", "O", "O", "O", "O", "O", "O", "O", "O", "O", "O", "Ir", "Ir", "Ir", "Ir", "Ir", "Ir", "O", "O", "O", "O", "O", "O", "Ir", "Ir", "Ir", "Ir", "Ir", "Ir", "Ir", "Ir", "Ir", "Ir", "Ir", "Ir", "Ir", "Ir", "Ir", "Ir", "Ir", "Ir", "Ir", "Ir", "Ir", "Ir", "Ir", "Ir", "Ir", "Ir", "Ir", "Ir", "Ir", "Ir", "Ir", "Ir", "Ir", "Ir", "Ir", "Ir", "Ir", "Ir", "Ir", "Ir"], "positions_angstrom": [[-4.79, -5.831, 5.5], [-4.79, -1.358, 5.5], [-4.79, -10.304, 5.5], [-2.052, -5.352, 5.5], [-2.052, -0.879, 5.5], [-2.052, -9.825, 5.5], [-3.577, -9.051, 6.265], [-3.577, -4.578, 6.265], [-3.577, -0.105, 6.265], [-0.839, -6.605, 6.265], [-0.839, -2.132, 6.265], [-0.839, -11.079, 6.265], [-2.476, -7.586, 7.021], [-2.476, -3.113, 7.021], [-2.476, -12.059, 7.021], [-5.214, -8.07, 7.021], [-5.214, -3.597, 7.021], [-5.214, -12.544, 7.021], [-1.123, -5.862, 8.056], [-1.123, -1.388, 8.056], [-1.123, -10.335, 8.056], [-3.861, -5.322, 8.056], [-3.861, -0.848, 8.056], [-3.861, -9.795, 8.056], [-5.468, -8.925, 8.81], [-5.468, -4.452, 8.81], [-5.468, -13.399, 8.81], [-2.73, -6.731, 8.81], [-2.73, -2.258, 8.81], [-2.73, -11.204, 8.81], [-4.339, -7.565, 9.618], [-4.339, -3.092, 9.618], [-4.339, -12.038, 9.618], [-1.601, -8.091, 9.618], [-1.601, -3.618, 9.618], [-1.601, -12.564, 9.618], [-2.922, -5.88, 10.616], [-2.918, -1.411, 10.621], [-2.922, -10.358, 10.622], [-0.183, -5.3, 10.62], [-0.179, -0.827, 10.621], [-0.183, -9.778, 10.616], [-1.808, -8.95, 11.404], [-1.82, -4.469, 11.402], [-1.803, 0.007, 11.404], [-4.546, -6.71, 11.403], [-4.541, -2.246, 11.404], [-4.558, -11.189, 11.404], [-0.728, -7.513, 12.145], [-0.736, -3.033, 12.132], [-0.728, -11.99, 12.146], [-3.467, -8.148, 12.148], [-3.466, -3.668, 12.145], [-3.474, -12.626, 12.134], [-4.71, -5.891, 13.225], [-4.716, -1.473, 13.23], [-4.721, -10.414, 13.231], [-1.983, -5.246, 13.226], [-1.977, -0.77, 13.23], [-1.971, -9.769, 13.229], [-3.601, -9.005, 13.998], [-3.62, -4.502, 14.062], [-3.678, -13.43, 13.978], [-0.864, -6.651, 13.994], [-0.938, -2.234, 13.979], [-0.882, -11.162, 14.064], [-2.513, -7.509, 14.645], [-2.642, -2.929, 14.634], [-2.59, -11.944, 14.853], [-5.256, -8.146, 14.646], [-5.334, -3.732, 14.849], [-5.381, -12.737, 14.634], [-5.607, -21.294, 16.549], [-5.735, -18.681, 16.297], [-5.565, -15.846, 16.466], [-5.57, -13.236, 16.515], [-5.71, -23.951, 16.494], [-8.346, -21.247, 16.542], [-8.456, -18.582, 16.487], [-8.308, -15.884, 16.522], [-8.304, -13.273, 16.464], [-8.465, -23.858, 16.304], [-7.002, -22.627, 18.368], [-6.972, -19.904, 18.338], [-6.986, -17.254, 18.351], [-6.941, -14.563, 18.361], [-6.983, -11.87, 18.367], [-4.232, -22.634, 18.341], [-4.264, -19.913, 18.368], [-4.243, -17.25, 18.369], [-4.203, -14.555, 18.36], [-4.248, -11.867, 18.35], [-5.613, -21.27, 20.283], [-5.613, -18.586, 20.283], [-5.613, -15.902, 20.283], [-5.613, -13.218, 20.283], [-5.613, -23.954, 20.283], [-8.351, -21.27, 20.283], [-8.351, -18.586, 20.283], [-8.351, -15.902, 20.283], [-8.351, -13.218, 20.283], [-8.351, -23.954, 20.283], [-6.982, -22.612, 22.2], [-6.982, -19.928, 22.2], [-6.982, -17.244, 22.2], [-6.982, -14.56, 22.2], [-6.982, -11.876, 22.2], [-4.244, -22.612, 22.2], [-4.244, -19.928, 22.2], [-4.244, -17.244, 22.2], [-4.244, -14.56, 22.2], [-4.244, -11.876, 22.2]]}, "run_times": ["search of a film's placings with PET-MAD (112 atoms): 122 s on 16 vCPUs (AMD EPYC).", "r²SCAN+rVV10 relaxation of a slab, 5 runs (40 to 112 atoms): 65 to 724 s each on 16 vCPUs (AMD EPYC, Intel Xeon)."]}